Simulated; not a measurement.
{"formula": "LiTiS2", "space_group": "P-3m1", "property": "electron–phonon coupling and superconductivity", "method": {"name": "An attempt at harmonic phonons and their coupling to the electrons by linear response in r²SCAN, without spin–orbit coupling, and then at the isotropic Eliashberg equations, with an assumed μ* of 0.13, the conventional value (arXiv:cond-mat/9604124), which we take at the phonons' root mean square energy", "program": "dft", "known_error": "In our tests on 39 superconductors it gave 0.3 to 5.5 times the measured transition temperature, and typically 1.3 times, on 20 its λ was typically 1.5 times the value inferred from experiment, and a few metals that hardly superconduct, or don't, got transitions of up to 12 K."}, "notes": ["Spin fluctuations are left out, and if they are strong here they would lower the transition, or remove it.", "The remaining notes are on the crystal's structure and ground state.", "Without a U, r²SCAN can turn an insulating sulfide or selenide with moments into a metal, as r²SCAN did GaV₄S₈ in our tests, though most such metals had no gap in HSE06 either.", "r²SCAN can give a metal moments that are too large, or that the real one lacks, and can choose the wrong order."], "caution": "Some of these results are doubtful; see the notes after them.", "structure": {"cell": {"a": 3.479, "c": 6.158}, "sites": [["Li", "1a", 0, 0, 0], ["Ti", "1b", 0, 0, 0.5], ["S", "2d", "1/3", "2/3", 0.2647]], "relaxed_in": "r²SCAN", "starting_structure": "a measured one from the Crystallography Open Database"}, "values": {"electron_phonon_coupling_lambda": null, "superconducting_temperature_K": null}, "ground_state": {"method": "r²SCAN", "program": "dft", "energy_above_hull_meV_per_atom": 0, "magnetic_order": "ferromagnetic", "kind_of_order_is_decided_in_this_method": false}, "notes_on_the_results": {"notes": ["No value is given. The ground state has moments, which a run in PBEsol didn't keep, and this calculation is of the crystal without them.", "The run's numbers follow all the same. They may be far off.", "The DFT code relaxed the crystal again in r²SCAN, where its volume is 1.6% smaller. Linear response gave its harmonic phonons and their coupling to the electrons, on a mesh that stands for a supercell 13 Å wide. The electrons' smearing of 0.4 eV, with which the phonons were calculated, can hide a weak charge-density wave. For the sums over the Fermi surface, the phonons and their coupling were interpolated onto a much denser mesh.", "Coupling: λ = 0.74, with 0.53 states per eV per atom at r²SCAN's Fermi level. The phonons that couple have a logarithmic mean of 15.6 meV and a root mean square of 20.4 meV, so λ⟨ω²⟩ = 307 meV². That product goes inversely as the mass of the atoms that move, so it weighs light atoms most, and compares the strength of scattering only between crystals of like masses. The highest phonon is 52.7 meV.", "Phonons under 13.0 meV give half of λ. By wavevector, the 30% of the zone that couples most strongly gives half. The three lowest of the 12 branches give 78%. By the atoms that move, Li gives 0.06, Ti gives 0.46 and S gives 0.22.", "Transition: the isotropic Eliashberg equations give 5.1 K with an assumed repulsion of μ* = 0.13 at the phonons' root mean square energy, 6.7 K with 0.10 and 3.7 K with 0.16. McMillan's formula gives 5.5 K, and Allen and Dynes's 5.7 K.", "The anisotropic equations, which let the gap vary over the Fermi surface as it can in a clean crystal, and follow the density of states away from the Fermi level, give 5.7 K. At a quarter of that temperature, the middle 90% of the states at the Fermi level have gaps of 0.58 to 1.06 meV, a spread of 58% of their mean.", "The coupling makes the electrons 1 + λ = 1.74 times as heavy, and with that their heat capacity over the temperature is γ = 8.60 mJ/(mol K²) per formula unit. The bands alone give a plasma energy of E = 3.7 eV and a Fermi speed of v = 0.40 × 10⁶ m/s, in the mean over directions. Without defects, the London penetration depth is then ħc√(1 + λ)/E = 70 nm. Mitrović's fit gives a superconducting gap of Δ = 0.795 meV for the isotropic transition, and so a coherence length of ħv/(πΔ(1 + λ)) = 60.9 nm.", "With an eighth of the points on the mesh for the Fermi surface, λ comes out 4% lower, and the transition 0.6 K lower. The full mesh's density of states is within 3% of the converged one. The phonons' own mesh wasn't refined. At q = (0, 0, 0.5) and q = (0.5, 0, 0.5) in the reciprocal axes of the cell that is given, where a distortion would double the primitive cell, the phonons are merely interpolated, so an instability there could be missed. Correcting the interpolated phonons on a finer mesh of k-points moves λ by an estimated 19%, so it is rougher than usual.", "The remaining notes are on the crystal's structure and ground state.", "The magnetic order is undecided, since the lowest states are too close to rank with confidence."]}, "run_times": {"this_property": ["r²SCAN single point (4 atoms, 196 k-points): 5 s on 4 vCPUs (AMD EPYC).", "r²SCAN relaxation (4 atoms, 648 k-points, 6 steps): 8 s on 4 vCPUs (Intel Xeon).", "r²SCAN relaxation (4 atoms, 3,993 k-points, 3 steps): 9 s on 16 vCPUs (AMD EPYC).", "r²SCAN DFPT electron–phonon coupling with its ground state, Boltzmann resistivity and Eliashberg equations (4 atoms, 288 k-points, 36-point q-mesh, 7,776-point fine k- and q-mesh): 23 min on 16 vCPUs (AMD EPYC).", "Together these used 6.1 vCPU-hours."]}}